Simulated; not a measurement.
{"formula": "YCu5Zn7", "space_group": "Imm2", "property": "orbital make-up of the electronic states", "method": {"name": "r²SCAN, with Löwdin's projections of the states", "program": "our DFT code", "known_error": "In our tests on 61 crystals, our DFT code and VASP agreed within 0.05 eV on a centre and 1 point on a share nine times in ten, but another choice of orbitals often changes a share by 10 to 60% of itself, and typically moves a centre by 0.1 eV, or by 0.3 for an early metal's d and 0.7 for a metal's p."}, "notes": ["Our DFT code projects the states on free atoms' orbitals, made orthogonal by Löwdin's method, and our own script averages over energy, so counts and shares are approximate.", "A shell's centre is the mean energy of the middle 80% of its filled states, over all its element's atoms, and its marks are the means around their 10% and 90% points. Its count includes its share of the bonds, so a formally empty shell has one too.", "In our tests against measurement (in arXiv:1505.05245 and arXiv:2007.11150), r²SCAN put the d states of Zn and Cd 1.6 to 3.2 eV too high.", "Energies are from the Fermi level, and states are counted down to −12 eV, or −17 for Y 4d and Zn 3d. A shell may have gaps between its marks, so its centre is a mean and needn't be a level. Weight in a distant band can pull a mark far out, and the centre too.", "Densities of states are of both spins, and are converged to about 5%, except beside narrow peaks and in dips. Those at the Fermi level are averaged over about 0.1 eV, so beside a steep edge they take in its tail.", "The d shell of Y is wide enough to take in part of the neighbours' states, so its weight in the filled states and at the Fermi level can be too high."], "caution": "Some of these results are doubtful; see the notes after them.", "values": {"filled_shells": {"Y 4d": {"electrons_per_atom": 2.8, "centre_eV": -2.34, "lower_mark_eV": -6.5, "upper_mark_eV": -0.2}, "Cu 3d": {"electrons_per_atom": 9.8, "centre_eV": -3.3, "lower_mark_eV": -4.4, "upper_mark_eV": -2.3}, "Zn 3d": {"electrons_per_atom": 10.0, "centre_eV": -7.56, "lower_mark_eV": -8.0, "upper_mark_eV": -7.0}}, "states_at_the_fermi_level_per_eV_per_atom": 0.46, "mean_states_per_eV_per_atom_in_ranges_from_the_fermi_level": {"−1.5 to 0 eV": 0.37, "−0.3 to 0 eV": 0.41, "0 to 0.3 eV": 0.42, "0 to 1.5 eV": 0.28}, "shares_at_the_fermi_level_percent": {"Y 4d": 26, "Cu 3d": 11, "Zn 3d": 1, "the rest": 62}, "states_at_the_fermi_level_per_eV_per_atom_of_its_element": {"Y 4d": 1.53, "Cu 3d": 0.13, "Zn 3d": 0.01}}, "structure": {"cell": {"a": 4.885, "b": 8.679, "c": 8.62}, "sites": [["Y", "2a", 0, 0, 0], ["Cu", "2b", 0, 0.5, 0.2844], ["Cu", "8e", 0.2494, 0.2498, 0.7584], ["Zn", "2a", 0, 0, 0.3529], ["Zn", "2a", 0, 0, 0.6553], ["Zn", "2b", 0, 0.5, 0.7278], ["Zn", "4d", 0, 0.285, 0.506], ["Zn", "4d", 0, 0.3508, 0.0123]], "relaxed_in": "r²SCAN", "starting_structure": "a calculated one from the Alexandria database"}, "ground_state": {"method": "r²SCAN", "program": "our DFT code", "energy_above_hull_meV_per_atom": 20, "magnetic_order": "none"}, "notes_on_the_results": {"notes": ["Within 1.5 eV of the Fermi level the density of states, per eV and atom and averaged over about 0.1 eV, is highest (0.46) at the Fermi level. Within 1.5 eV of the Fermi level it is lowest (0.19) at +1.20 eV.", "The rest of the states lies in shells that aren't named, such as most elements' outer s, or in no orbital, as between the atoms. At the Fermi level it is so large that the named shells are a poor description. Most metals' empty p shells aren't projected on, so their neighbours' counts and shares take in part of that weight."]}, "run_times": {"this_property": ["Our DFT code, r²SCAN single point with density of states (13 atoms, 8×8×8 k-mesh, 16×16×16 k-mesh for the density of states): 2.1 min on 16 vCPUs (AMD EPYC)."]}}